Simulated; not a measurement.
{"formula": "HfIrSb", "space_group": "F-43m", "property": "second-order optical susceptibility", "method": {"name": "r²SCAN perturbation theory to third order, for the electrons at low frequency with the ions held", "program": "The DFT code, with our own scripts for the figures over directions", "known_error": "In our tests on CdTe, ZnGeP₂, GaAs and ZnO, whose gaps in r²SCAN are under 1.5 eV, the largest entries were 1.2, 1.2, 1.35 and 3.2 times those measured with infrared light (ZnO's by Zu et al., arXiv:2304.14532), and a smaller entry was far rougher."}, "notes": ["The response has local fields but no excitons, and keeps r²SCAN's own gap, which is about 1.3 eV on its k-mesh, though a mesh can miss the band edges.", "d is half of χ⁽²⁾, in Voigt's notation with x, y and z along a, b and c. Symmetry, and Kleinman's at low frequency, gives the entries that aren't listed, and all change sign in the inverted crystal.", "A powder's d is Kurtz and Perry's root mean square over orientations, which ignores phase matching. The largest d is a size, without its sign.", "A direction in square brackets is a lattice vector's.", "The values leave out spin–orbit coupling.", "The remaining notes are on the crystal's structure and ground state.", "The gap in r²SCAN is typically 20 to 30% too narrow, by our tests.", "With spin–orbit coupling a gap in r²SCAN is usually too narrow, so it needn't be nearer the real one than the gap without."], "structure": {"cell": {"a": 6.299}, "sites": [["Hf", "4a", 0, 0, 0], ["Ir", "4c", 0.25, 0.25, 0.25], ["Sb", "4b", 0.5, 0.5, 0.5]], "relaxed_in": "r²SCAN", "starting_structure": "a calculated one from the Open Quantum Materials Database"}, "values": {"powder_d_pm_per_V": 122, "largest_d_with_pump_and_harmonic_polarised_alike_pm_per_V": 167, "light_polarised_for_that_d": "along [111]", "d_pm_per_V": {"d14": -144}, "refractive_index": 3.781, "miller_ratio_pm_per_V": 0.052}, "ground_state": {"method": "r²SCAN", "program": "dft", "energy_above_hull_meV_per_atom": 0, "magnetic_order": "none"}, "notes_on_the_results": {"notes": ["Miller's ratio is the powder's d over the cube of the mean linear susceptibility. The run bounds its own numerical error at 0.01 pm/V in an entry of d."]}, "run_times": {"this_property": ["r²SCAN DFPT Raman tensors and χ⁽²⁾ with their ground state (3 atoms, 5×5×5 k-mesh, 8×8×8 k-mesh for the density and further k-points of its own for the field's response): 31 s on 16 vCPUs (AMD EPYC)."]}}